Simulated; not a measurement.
{"formula": "Cs3SbBr2F6", "space_group": "C2/m", "property": "effective masses", "method": {"name": "r²SCAN without spin–orbit coupling or phonons, as the bare bands' conductivity masses, averaged over each edge's carriers at 300 K", "program": "The DFT code and BoltzTraP2 26.3.1", "known_error": "We have no test on bands as narrow as its holes', whose masses depend strongly on the functional, and whose real carriers often hop as small polarons, while in our tests the electrons' masses of 12 semiconductors were 8% off HSE06's."}, "notes": ["A carrier's mass is the harmonic mean over directions.", "The distance to the next band is the least at one k-point, among the states within 0.1 eV of the edge.", "A density-of-states mass gives the effective density of states at 300 K, and can lie under the conductivity mass where a band isn't parabolic.", "Spin–orbit coupling on its heavy atoms can change the masses markedly.", "The remaining notes are on the crystal's structure and ground state.", "The gap of a halide in r²SCAN is typically 25 to 35% too narrow, by our tests."], "structure": {"cell": {"a": 17.456, "b": 8.321, "c": 5.533, "beta": 90.2}, "sites": [["Cs", "2a", 0, 0, 0], ["Cs", "4f", 0.25, 0.25, 0.5], ["Sb", "2d", 0, 0.5, 0.5], ["Br", "4i", 0.1983, 0, 0.9995], ["F", "4i", 0.3907, 0, 0.5043], ["F", "8j", 0.0013, 0.3362, 0.7372]], "relaxed_in": "r²SCAN", "starting_structure": "a calculated one from the Alexandria database"}, "values": {"electron_mass_mₑ": 1.2, "electron_masses_by_direction_mₑ": {"along b": 1.0, "along c": 1.1, "along a": 1.5}, "electron_density_of_states_mass_mₑ": 1.1, "effective_density_of_conduction_states_at_300_K_per_cm3": 2.9e+19, "conduction_bottom_at": "Γ", "distance_to_the_next_conduction_band_eV": 1.76, "hole_mass_mₑ": 6.0, "hole_masses_by_direction_mₑ": {"along c": 4.0, "along b": 4.4, "along a": 48}, "hole_density_of_states_mass_mₑ": 5.2, "effective_density_of_valence_states_at_300_K_per_cm3": 3e+20, "valence_top_at": "Γ", "distance_to_the_next_valence_band_eV": 0.04}, "ground_state": {"method": "r²SCAN", "program": "dft", "energy_above_hull_meV_per_atom": 65, "magnetic_order": "none"}, "notes_on_the_results": {"notes": ["The remaining notes are on the crystal's structure and ground state.", "The crystal's structure is within 0.1 Å of space group Cmmm."]}, "run_times": {"this_property": ["r²SCAN single point with band energies (12 atoms, 24 k-points, bands at 39 k-points): 27 s on 4 vCPUs (Intel Xeon).", "r²SCAN single point with band energies, 4 runs (12 atoms, 24 k-points): from 17 s (bands at 160 k-points) to 27 s (bands at 320 k-points) on 16 vCPUs (Intel Xeon), summing to 83 s.", "BoltzTraP2, band interpolation and Boltzmann transport (12 atoms, 6 bands, 421 irreducible k-points): 4 s on 4 vCPUs (AMD EPYC).", "Together these used 24 vCPU-minutes."]}}